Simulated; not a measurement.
{"formula": "LaAu2Ga2", "space_group": "I4/mmm", "property": "Bader charges", "method": {"name": "r²SCAN, with Bader's analysis of the density", "program": "our DFT code", "known_error": "In our tests on over 100 crystals, our DFT code's and VASP's mean charges of an element differed by 0.01 e in the median, and by about 0.3 e at most, in perchlorates, where our DFT code's match a calculation with all the electrons."}, "notes": ["A Bader charge is not an oxidation state: in a salt it's usually smaller, and in an alloy it also counts how the atoms share the space.", "Our own script averages the atoms' charges, and gives any maximum of the density on a bond between two like atoms of a non-metal or metalloid to those atoms.", "Electrons between the atoms, as in an electride, count as an atom's unless the density has a maximum there.", "The values leave out spin–orbit coupling."], "caution": "The crystal's structure or ground state is in some doubt; see the notes after the results.", "values": {"mean_charges_e": {"La": 1.68, "Au": -1.2, "Ga": 0.36}, "mean_basin_volumes_Å3": {"La": 22.7, "Au": 25.6, "Ga": 15.8}}, "structure": {"cell": {"a": 4.415, "c": 10.823}, "sites": [["La", "2a", 0, 0, 0], ["Au", "4e", 0, 0, 0.3738], ["Ga", "4d", 0, 0.5, 0.25]], "relaxed_in": "r²SCAN", "starting_structure": "a calculated one from the Alexandria database"}, "ground_state": {"method": "r²SCAN", "program": "our DFT code", "energy_above_hull_meV_per_atom": 32, "magnetic_order": "none"}, "notes_on_the_results": {"notes": ["The remaining notes are on the crystal's structure and ground state.", "The crystal lies 32 meV per atom above another structure of this formula, one from Alexandria in space group P4/nmm."]}, "run_times": {"this_property": ["Our DFT code, r²SCAN single point with Bader charges (5 atoms, 864 k-points): 18 s on 4 vCPUs (Intel Xeon)."]}}